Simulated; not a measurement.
{"material": "R-3c Zr₃O(0001) on P6/mmm YSi₂(10-10)", "family": "joints between two conductors", "design": {"substrate": "YSi2 P6/mmm", "film": "Zr3O", "fit": 1}, "method": "One abrupt interface between two stoichiometric slabs in vacuum, at 0 K, with the film strained to the substrate. Indices are on the axes of each space group's standard setting. Each crystal was relaxed beforehand in r²SCAN+rVV10 in VASP. The learned potential PET-MAD ranked its faces and endings, and with D3 chose the arrangement, and but for magnetic metals and some other magnets set the film's thinning and inner displacements and each slab's far face, which DFT holds as they are. r²SCAN+rVV10 in our DFT code (PAW, 480 eV, dipole correction) relaxed up to 6 Å on each side of the interface, and the same atoms of each slab alone, for up to three pairs of endings. The values are those of the pair with the highest work of separation less the cost of its two cuts, which is the potential's less what the bare slabs gain in DFT.", "check_against_measurements": {"summary": "The works were compared with published values for 30 pairs. The 6 pairs of solid elements, whose values rest on estimated surface energies, were 0.27 J/m² off (root mean square), but the 24 of a metal on a carbide, nitride or boride, mostly measured as liquid drops and then raised by 28% (the median by which the solid metals' calculated surface energies exceed their liquids' measured surface tensions), were 1.3 J/m² too high on average, and their differences hardly beat predicting none (1.15 against 1.26 J/m²). The work functions of 41 faces, nearly all of elements, were 0.31 eV off, and 0.11 eV too low on average. Works between other compounds, and the distance, are unchecked. About a fifth of the library was added after this comparison: most of its magnets, ordered alloys and semimetals, every crystal of over 24 atoms, and those with Pr, Nd or a noble gas.", "properties": {"work of separation": {"bar": "missed, with an error in a change of 1.18 J/m², against a bar of 0.45 and 1.44 for predicting no change", "least_change_taken_as_resolved": "1.45 J/m²"}, "contact potential": {"bar": "missed, with an error in a change of 0.41 eV, against a bar of 0.30 and 0.82 for predicting no change", "least_change_taken_as_resolved": "0.45 eV"}}}, "warnings": ["Nothing tests how far the two crystals would react in time, or whether this interface could be grown. Other faces, endings or oxygen contents can give very different values."], "substrate": {"formula": "YSi2", "space_group": "P6/mmm", "lattice_lengths_A": [4.067, 4.067, 3.975], "face": "(10-10)", "cells_in_the_ending": 1, "outer_planes_before_relaxing": "Si, Y at 1.2 Å, Si at 2.3 Å", "on_the_relaxed_bare_face": "each element's outermost atom lies at a depth of 0.0 Å for Si and 1.1 Å for Y", "bare_work_function_eV": 4.59}, "film": {"formula": "Zr3O", "space_group": "R-3c", "lattice_lengths_A": [5.644, 5.644, 15.541], "face": "(0001)", "cells_in_the_ending": 1, "outer_planes_before_relaxing": "Zr₃, O at 1.3 Å, Zr₃ at 2.6 Å", "on_the_relaxed_bare_face": "each element's outermost atom lies at a depth of 0.0 Å for Zr and 1.3 Å for O", "note": "The lattice lengths are the unstrained crystal's, and the bare levels the strained film's.", "bare_work_function_eV": 4.39}, "fit": "3 cells of Zr₃O(0001) on 5 of YSi₂(10-10), with [1-210] along [1-213], in 80.8 Å² and 120 atoms; the film is strained by +1.1% and −3.4% in the plane and +1.0% along its normal", "values": {"work_of_separation_J_per_m2": 3.7, "shortest_distance_across_A": 2.6, "contact_potential_eV": -0.2}, "standard_errors": {}, "definitions": {"work_of_separation_J_per_m2": "The energy to part the interface into two relaxed slabs, with the film still strained.", "shortest_distance_across_A": "The shortest distance between an atom of the substrate and one of the film.", "contact_potential_eV": "The film's work function less the substrate's, on the bare faces that join."}, "search": ["the learned potential PET-MAD, with D3's dispersion, relaxed 32 placings of 2 pairs of endings, and has a work of separation of 3.77 J/m² for this one", "YSi₂ ends, before relaxing and in one cell of its face, in Si, Y at 1.2 Å, Si at 2.3 Å", "Zr₃O ends, before relaxing and in one cell of its face, in Zr₃, O at 1.3 Å, Zr₃ at 2.6 Å"], "other_endings": ["in the same DFT with Zr₃O ending in O, Zr₃ at 1.3 Å, O at 2.6 Å, which ranks 1.30 J/m² behind: contact potential −0.63 eV and work of separation 2.41 J/m², with a bare work function of 3.96 eV for Zr₃O and O–Si nearest across (its joined cell's furthest atom, of Si, moved 1.09 Å)"], "bonding": "shortest distance across 2.60 Å (Zr–Si, the film's atom first); contacts within 1.17 times their covalent radii and 0.7 Å of both atoms' shortest: Zr–Si 21.0 per nm² at 2.60–3.22 Å", "structure": {"cell_A": [[3.975, 4.067, 0.0], [-11.926, 8.133, 0.0], [0.0, 0.0, 40.32]], "symbols": "Si Y Si Si Y Si Si Y Si Si Y Si Si Y Si Si Y Si Si Y Si Si Y Si Si Y Si Si Y Si Si Y Si Si Y Si Si Y Si Si Y Si Si Y Si Si Y Si Si Y Si Si Y Si Si Y Si Si Y Si O Zr Zr Zr O Zr Zr Zr O Zr Zr Zr O Zr Zr Zr O Zr Zr Zr O Zr Zr Zr O Zr Zr Zr O Zr Zr Zr O Zr Zr Zr O Zr Zr Zr O Zr Zr Zr O Zr Zr Zr O Zr Zr Zr O Zr Zr Zr O Zr Zr Zr", "substrate_atoms": 60, "positions_from_the_learned_potential_A": [[-9.94, 8.13, 7.1], [-7.95, 10.17, 8.19], [-5.96, 8.13, 9.38], [-5.96, 10.16, 10.58], [-7.95, 8.13, 11.78], [-5.96, 10.17, 12.9], [-9.94, 8.13, 14.07], [-7.95, 10.15, 15.23], [-5.97, 8.17, 16.42], [-5.98, 10.17, 17.63], [-7.98, 8.12, 18.76], [-5.99, 10.1, 20.0], [-1.99, 8.13, 7.1], [-3.97, 6.1, 8.19], [-1.99, 4.06, 9.38], [-1.99, 6.1, 10.58], [-3.98, 4.07, 11.78], [-1.99, 6.1, 12.9], [-1.99, 8.13, 14.07], [-3.97, 6.12, 15.2], [-1.98, 4.07, 16.39], [-1.99, 6.12, 17.51], [-3.96, 4.06, 18.66], [-1.89, 6.19, 19.83], [-5.96, 8.13, 7.1], [-7.95, 6.1, 8.19], [-1.99, 8.13, 9.38], [-5.96, 6.1, 10.58], [-3.98, 8.13, 11.78], [-5.96, 6.1, 12.9], [-5.96, 8.13, 14.07], [-7.96, 6.12, 15.23], [-5.95, 4.1, 16.39], [-5.95, 6.13, 17.56], [-3.93, 8.18, 18.68], [-5.94, 6.07, 19.89], [1.99, 4.06, 7.1], [0.0, 2.03, 8.19], [-9.94, 8.13, 9.38], [-9.94, 10.16, 10.58], [-7.95, 12.2, 11.78], [1.99, 2.03, 12.9], [1.99, 4.07, 14.07], [-0.0, 2.02, 15.21], [-9.95, 8.12, 16.43], [1.96, 2.01, 17.63], [3.93, 4.03, 18.73], [1.86, 2.08, 20.0], [-1.99, 4.06, 7.1], [0.0, 6.1, 8.19], [1.99, 4.06, 9.38], [-1.99, 2.03, 10.58], [-0.0, 4.07, 11.78], [-1.99, 2.03, 12.9], [-1.99, 4.07, 14.07], [0.0, 6.1, 15.2], [1.99, 4.02, 16.41], [-1.98, 2.01, 17.51], [-0.0, 4.11, 18.65], [-2.05, 1.98, 19.83], [-4.75, 5.52, 33.22], [-6.04, 4.23, 32.22], [-5.22, 7.26, 32.22], [-3.02, 5.13, 32.14], [-1.64, 6.47, 30.91], [-1.19, 4.67, 29.62], [-3.34, 6.99, 29.62], [-4.27, 3.71, 29.68], [-3.85, 8.76, 28.35], [-5.18, 7.39, 27.06], [-3.03, 5.08, 27.06], [-6.08, 4.28, 27.01], [-4.73, 5.61, 25.74], [-4.32, 3.8, 24.43], [-6.41, 6.15, 24.4], [-3.4, 6.97, 24.49], [-1.68, 6.53, 23.2], [-3.15, 5.2, 21.91], [-6.1, 4.16, 21.77], [0.03, 6.11, 21.76], [0.55, 4.16, 33.22], [-0.74, 2.88, 32.22], [0.08, 5.91, 32.22], [2.28, 3.78, 32.14], [-0.31, 1.04, 30.91], [-7.82, 11.45, 29.62], [-2.01, 1.57, 29.62], [1.03, 2.35, 29.68], [-2.52, 3.33, 28.35], [0.12, 6.04, 27.06], [2.27, 3.73, 27.06], [-0.78, 2.92, 27.01], [0.57, 4.24, 25.72], [1.07, 2.44, 24.38], [-1.13, 4.75, 24.4], [-2.05, 1.54, 24.47], [-0.28, 1.12, 23.13], [2.22, 4.02, 21.79], [-0.64, 2.89, 21.82], [-10.53, 8.4, 21.83], [-10.05, 6.87, 33.22], [-7.36, 9.65, 32.22], [-10.52, 8.62, 32.22], [-8.32, 6.49, 32.14], [-6.94, 7.82, 30.91], [-6.49, 6.03, 29.62], [-8.64, 8.34, 29.62], [-5.59, 9.13, 29.68], [-9.15, 10.11, 28.35], [-10.48, 8.75, 27.06], [-8.33, 6.44, 27.06], [-7.4, 9.7, 27.01], [-10.05, 6.97, 25.76], [-5.65, 9.29, 24.39], [-7.81, 11.57, 24.45], [-8.68, 8.25, 24.51], [-6.96, 7.95, 23.16], [-8.09, 6.48, 21.81], [-7.8, 9.66, 21.88], [-5.26, 7.71, 21.78]], "relaxed_positions_A": [[-9.94, 8.13, 7.1], [-7.95, 10.17, 8.19], [-5.96, 8.13, 9.38], [-5.96, 10.16, 10.58], [-7.95, 8.13, 11.78], [-5.96, 10.17, 12.9], [-9.94, 8.13, 14.07], [-7.94, 10.16, 15.21], [-5.97, 8.18, 16.39], [-5.97, 10.18, 17.6], [-7.96, 8.13, 18.7], [-5.96, 10.09, 19.96], [-1.99, 8.13, 7.1], [-3.97, 6.1, 8.19], [-1.99, 4.06, 9.38], [-1.99, 6.1, 10.58], [-3.98, 4.07, 11.78], [-1.99, 6.1, 12.9], [-1.99, 8.13, 14.07], [-3.96, 6.11, 15.19], [-1.98, 4.06, 16.37], [-1.98, 6.11, 17.49], [-3.95, 4.06, 18.61], [-1.88, 6.2, 19.79], [-5.96, 8.13, 7.1], [-7.95, 6.1, 8.19], [-1.99, 8.13, 9.38], [-5.96, 6.1, 10.58], [-3.98, 8.13, 11.78], [-5.96, 6.1, 12.9], [-5.96, 8.13, 14.07], [-7.97, 6.12, 15.21], [-5.94, 4.1, 16.37], [-5.95, 6.13, 17.51], [-3.94, 8.15, 18.6], [-5.96, 6.05, 19.84], [1.99, 4.06, 7.1], [0.0, 2.03, 8.19], [-9.94, 8.13, 9.38], [-9.94, 10.16, 10.58], [-7.95, 12.2, 11.78], [1.99, 2.03, 12.9], [1.99, 4.07, 14.07], [-0.01, 2.01, 15.2], [-9.96, 8.12, 16.41], [1.97, 2.0, 17.6], [3.94, 4.02, 18.69], [1.86, 2.07, 19.96], [-1.99, 4.06, 7.1], [0.0, 6.1, 8.19], [1.99, 4.06, 9.38], [-1.99, 2.03, 10.58], [-0.0, 4.07, 11.78], [-1.99, 2.03, 12.9], [-1.99, 4.07, 14.07], [0.01, 6.09, 15.19], [1.99, 4.0, 16.39], [-1.97, 2.0, 17.49], [-0.01, 4.09, 18.59], [-2.07, 1.94, 19.79], [-4.73, 5.52, 33.21], [-6.03, 4.24, 32.21], [-5.2, 7.27, 32.21], [-3.0, 5.14, 32.13], [-1.62, 6.47, 30.9], [-1.18, 4.68, 29.62], [-3.33, 6.99, 29.61], [-4.26, 3.71, 29.68], [-3.83, 8.76, 28.34], [-5.17, 7.4, 27.05], [-3.02, 5.09, 27.05], [-6.07, 4.28, 27.0], [-4.72, 5.61, 25.73], [-4.31, 3.8, 24.42], [-6.39, 6.15, 24.39], [-3.38, 6.96, 24.48], [-1.66, 6.53, 23.16], [-3.16, 5.19, 21.86], [-6.09, 4.16, 21.74], [0.05, 6.1, 21.75], [0.57, 4.17, 33.21], [-0.73, 2.88, 32.21], [0.1, 5.91, 32.21], [2.3, 3.78, 32.13], [-0.3, 1.05, 30.9], [-7.81, 11.46, 29.62], [-2.0, 1.57, 29.61], [1.04, 2.36, 29.68], [-2.51, 3.34, 28.34], [0.13, 6.04, 27.05], [2.29, 3.73, 27.05], [-0.77, 2.93, 27.0], [0.58, 4.25, 25.71], [1.06, 2.44, 24.39], [-1.12, 4.76, 24.38], [-2.04, 1.54, 24.48], [-0.28, 1.12, 23.1], [2.22, 3.98, 21.81], [-0.68, 2.87, 21.78], [-10.52, 8.4, 21.82], [-10.03, 6.88, 33.21], [-7.35, 9.66, 32.21], [-10.5, 8.63, 32.21], [-8.3, 6.49, 32.13], [-6.93, 7.83, 30.9], [-6.48, 6.03, 29.62], [-8.63, 8.35, 29.61], [-5.58, 9.13, 29.68], [-9.14, 10.12, 28.34], [-10.47, 8.76, 27.05], [-8.32, 6.45, 27.05], [-7.39, 9.71, 27.0], [-10.03, 6.97, 25.73], [-5.63, 9.28, 24.38], [-7.79, 11.57, 24.44], [-8.66, 8.26, 24.5], [-6.94, 7.95, 23.11], [-8.09, 6.49, 21.8], [-7.77, 9.66, 21.84], [-5.24, 7.67, 21.73]], "largest_force_eV_per_A": 0.015}, "run_times": ["structure search with the learned potential PET-MAD and D3 (120 atoms): 145 s on 16 vCPUs (Intel Xeon).", "r²SCAN+rVV10 relaxation of a slab in our DFT code, 5 runs (60 to 120 atoms): 58 to 1,079 s each on 16 vCPUs (AMD EPYC, Intel Xeon).", "r²SCAN+rVV10 single point of a slab in our DFT code, 5 runs (60 to 120 atoms): 37 to 206 s each on 16 vCPUs (AMD EPYC)."]}